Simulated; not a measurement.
{"formula": "BiOF", "space_group": "P4/nmm", "property": "refractive index and optical absorption", "method": {"name": "r²SCAN with spin–orbit coupling, by independent particles, with the shift that would give HSE06's gap without the coupling, and without excitons, local fields or phonons", "program": "dft", "known_error": "In our tests it missed 15 measured gaps of compounds of Tl, Pb or Bi by 0.4 eV on average, mostly too low, and eight refractive indices were 4% too high."}, "notes": ["Each transition is smeared by 0.1 eV, which limits how well an onset is placed.", "The remaining notes are on the crystal's structure and ground state.", "With spin–orbit coupling a gap in r²SCAN is usually too narrow, so it needn't be nearer the real one than the gap without."], "structure": {"origin_choice": 2, "cell": {"a": 3.741, "c": 6.217}, "sites": [["Bi", "2c", 0.25, 0.25, 0.2077], ["O", "2a", 0.75, 0.25, 0], ["F", "2c", 0.25, 0.25, 0.6531]], "relaxed_in": "r²SCAN", "starting_structure": "a measured one from the Crystallography Open Database"}, "values": {"refractive_index_at_long_wavelengths": 2.18, "electronic_permittivity": 4.73, "refractive_index_at_589_nm": 2.24, "refractive_index_at_589_nm_by_polarisation": {"across c": 2.29, "along c": 2.15}, "birefringence_at_long_wavelengths": 0.119, "birefringence_at_589_nm": 0.135, "abbe_number": 24, "onset_of_direct_absorption_at_1_per_μm_eV": 4.57, "onset_above_band_gap_eV": 0.53, "onset_of_direct_absorption_at_10_per_μm_eV": 5.12, "direct_absorption_at_589_nm_per_μm": 0, "efficiency_of_an_ideal_solar_cell_0.5_μm_thick_by_direct_absorption_percent": 0.0}, "measured": ["The measured optical gap is 3.67 eV, from a Tauc plot for an indirect gap, at an unstated temperature, by diffuse reflectance, on a powder, taken here to be of the form with space group P4/nmm (Nasr et al., European Journal of Inorganic Chemistry, 2019).", "A measured optical gap includes the effect of vibrations, which usually narrow it, by as much as 1 eV in the widest gaps. The exciton's binding lowers it too, and only some calculations include that. It can lie above a calculated one where the gap is indirect or forbidden, or where it is read from a Tauc plot, which depends on the kind of transition that is assumed.", "Measured: refractive index 2.213 (zavaritskite, at 589 nm).", "Measured: refractive index 2.213 (zavaritskite, at 589 nm, in the basal plane)."], "ground_state": {"method": "r²SCAN", "program": "dft", "energy_above_hull_meV_per_atom": 0, "magnetic_order": "none"}, "notes_on_the_results": {"notes": ["Every transition is moved up by 0.74 eV, which without the coupling would make the least direct gap 4.51 eV, as in HSE06. The coupling narrows r²SCAN's least direct gap by 0.47 eV, to 3.30 eV, which the shift makes 4.04 eV. It narrows r²SCAN's band gap by 0.47 eV, and the same change turns the 4.51 eV in HSE06 into 4.04 eV.", "Direct absorption that is under 1 per μm, but can still matter in a thick piece, begins at the least direct gap of 4.04 eV.", "Some polarisation reaches 1 per μm at 4.27 eV, and at 4.96 eV all of them do, a spread of 0.68 eV. By axis, it is first reached at 4.96 eV across c and 4.27 eV along c.", "Up to 11 eV, the mean ε₂, smoothed, has peaks of 12 at 5.6 eV, 5.9 at 7.7 eV and 8.5 at 9.0 eV.", "Without the coupling, by the same functional and shift, absorption would reach 1 per μm at 5.14 eV, which is 0.63 eV above its band gap of 4.51 eV; the spread between polarisations would be 0.81 eV; the index at 589 nm would be 2.18; the Abbe number would be 29.3; a film's efficiency would be 0.0%.", "The remaining notes are on the crystal's structure and ground state.", "Without spin–orbit coupling, a wide gap in r²SCAN of an oxide of Bi is typically within about 10% of the measured edge of absorption."]}, "run_times": {"this_property": ["r²SCAN single point, 2 runs (6 atoms): 2 s (100 k-points) and 2 s (392 k-points) on 4 vCPUs (AMD EPYC).", "HSE06 single point with band energies (6 atoms, 75 k-points, bands at 2 k-points): 7 s on 16 vCPUs (AMD EPYC).", "r²SCAN+SOC single point with band energies (6 atoms, 100 k-points, with a search for the band edges): 17 s on 16 vCPUs (AMD EPYC).", "r²SCAN+SOC single point with independent-particle optics (6 atoms, 216 k-points, 13,824-point k-mesh for the optics, 40 empty bands): 9.5 min on 16 vCPUs (Intel Xeon).", "r²SCAN single point with independent-particle optics (6 atoms, 216 k-points, 13,824-point k-mesh for the optics, 20 empty bands): 24 s on 16 vCPUs (AMD EPYC).", "r²SCAN single point with independent-particle optics (6 atoms, 192 k-points, 20 empty bands): 53 s on 4 vCPUs (AMD EPYC).", "Together these used 2.8 vCPU-hours."]}}